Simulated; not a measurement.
{"formula": "C8H6N2O4", "space_group": "C222_1", "property": "orbital make-up of the electronic states", "method": {"name": "r²SCAN+rVV10, with Löwdin's projections of the states", "program": "our DFT code", "known_error": "In our tests on 61 crystals, our DFT code and VASP agreed within 0.05 eV on a centre and 1 point on a share nine times in ten, but another choice of orbitals often changes a share by 10 to 60% of itself, and typically moves a centre by 0.1 eV, or by 0.3 for an early metal's d and 0.7 for a metal's p."}, "notes": ["Our DFT code projects the states on free atoms' orbitals, made orthogonal by Löwdin's method, and our own script averages over energy, so counts and shares are approximate.", "A shell's centre is the mean energy of the middle 80% of its filled states, over all its element's atoms, and its marks are the means around their 10% and 90% points. Its count includes its share of the bonds, so a formally empty shell has one too.", "Energies are from the valence-band top, and states are counted down to −12 eV. A shell may have gaps between its marks, so its centre is a mean and needn't be a level. Weight in a distant band can pull a mark far out, and the centre too.", "The shares of the highest filled and the lowest empty state are means over any states that are degenerate with them. Those within 0.3 eV can differ, since a flatter band nearby can outweigh that state.", "The rest of the states lies in shells that aren't named, such as most elements' outer s, or in no orbital, as between the atoms.", "The remaining notes are on the crystal's structure and ground state.", "In a crystal of molecules, the gap in r²SCAN+rVV10 was typically 35 to 45% narrower than by G₀W₀ in our tests."], "caution": "Some of these results are doubtful; see the notes after them.", "structure": {"cell": {"a": 4.147, "b": 17.345, "c": 10.355}, "sites": [["C", "8c", 0.1086, 0.2108, 0.1986], ["C", "8c", 0.1115, 0.349, 0.199], ["C", "8c", 0.1161, 0.4891, 0.195], ["C", "8c", 0.2192, 0.2796, 0.1472], ["H", "8c", 0.1273, 0.0654, 0.4798], ["H", "8c", 0.1065, 0.2192, 0.5695], ["H", "8c", 0.1981, 0.1567, 0.1609], ["O", "8c", 0.0305, 0.0811, 0.5663], ["O", "8c", 0.2043, 0.4488, 0.8516], ["N", "8c", 0.2213, 0.4196, 0.1535]], "relaxed_in": "r²SCAN+rVV10", "starting_structure": "a measured one from the Crystallography Open Database"}, "values": {"filled_shells": {"C 2p": {"electrons_per_atom": 2.5, "centre_eV": -5.3, "lower_mark_eV": -10.0, "upper_mark_eV": -1.1}, "H 1s": {"electrons_per_atom": 0.6, "centre_eV": -6.25, "lower_mark_eV": -10.4, "upper_mark_eV": -3.4}, "O 2p": {"electrons_per_atom": 4.5, "centre_eV": -4.29, "lower_mark_eV": -8.8, "upper_mark_eV": -1.7}, "N 2p": {"electrons_per_atom": 2.8, "centre_eV": -6.81, "lower_mark_eV": -11.1, "upper_mark_eV": -1.3}}, "shares_within_0.3_eV_of_the_valence_band_top_percent": {"C 2p": 59, "O 2p": 27, "N 2p": 12, "the rest": 2}, "shares_within_0.3_eV_of_the_conduction_band_bottom_percent": {"C 2p": 50, "O 2p": 25, "N 2p": 21, "H 1s": 1, "the rest": 3}, "shares_of_the_highest_filled_state_percent": {"C 2p": 60, "O 2p": 28, "N 2p": 11, "the rest": 1}, "shares_of_the_lowest_empty_state_percent": {"C 2p": 49, "O 2p": 26, "N 2p": 21, "the rest": 4}}, "ground_state": {"method": "r²SCAN+rVV10", "program": "our DFT code", "energy_above_hull_meV_per_atom": 365, "magnetic_order": "none"}, "notes_on_the_results": {"notes": ["What a shell has below the lowest energy that is counted, as in the 2s bands of N, O and F, is left out, so its count can be short. That limit may run through a band here, so the marks and centres of H 1s and N 2p may depend on it.", "The remaining notes are on the crystal's structure and ground state.", "Its volume ends 5% smaller than in the measured structure from which it began. The calculation leaves out thermal and zero-point expansion.", "Another structure of this formula, a measured one (COD 2005476) in space group P-1, made of separate C₄H₃O₂N molecules, lies 113 meV per atom below the crystal."]}, "run_times": {"this_property": ["Our DFT code, r²SCAN+rVV10 single point with density of states (40 atoms, 108 k-points, 1,176-point k-mesh for the density of states): 2.3 min on 16 vCPUs (AMD EPYC)."]}}